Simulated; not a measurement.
{"formula": "Sr3Au4Al7", "space_group": "C2/m", "property": "plasma frequency and Fermi velocity", "method": {"name": "r²SCAN", "program": "The DFT code and BoltzTraP2 26.3.1", "known_error": "In our tests on 28 metals, its plasma frequencies missed the measured ones by 13% in the median and were mostly too high, most of all in the magnets Fe and FeSn, at 1.7 and 2.6 times the measured."}, "notes": ["BoltzTraP2 interpolated the bands from 1412 irreducible k-points. The sums over the Fermi surface are at 300 K, without spin–orbit coupling. The plasma frequency is Drude's, unscreened. All electrons are taken to have one mean free path λ, which isn't calculated. Correlations that make electrons heavier are left out."], "values": {"plasma_frequency_eV": 3.64, "rms_fermi_velocity_1e5_m_per_s": 5.2, "resistivity_times_mean_free_path_1e-16_ohm_m2": 21.6, "lowest_plasma_frequency_eV": 2.29, "highest_plasma_frequency_eV": 4.87, "resistivity_times_mean_free_path_along_best_axis_1e-16_ohm_m2": 12.7, "resistivity_times_mean_free_path_along_worst_axis_1e-16_ohm_m2": 48.4}, "structure": {"cell": {"a": 16.396, "b": 4.41, "c": 10, "beta": 125.71}, "sites": [["Sr", "2a", 0, 0, 0], ["Sr", "4i", 0.3032, 0, 0.3063], ["Au", "4i", 0.1215, 0, 0.8425], ["Au", "4i", 0.3421, 0, 0.7098], ["Al", "2c", 0, 0, 0.5], ["Al", "4i", 0.1421, 0, 0.4157], ["Al", "4i", 0.3215, 0, 0.98], ["Al", "4i", 0.4997, 0, 0.7038]], "relaxed_in": "r²SCAN", "starting_structure": "a calculated one from the Alexandria database"}, "ground_state": {"method": "r²SCAN", "program": "dft", "energy_above_hull_meV_per_atom": 58, "magnetic_order": "none"}, "notes_on_the_results": {"notes": ["The plasma frequency is 4.87 eV along b, 3.27 at 2° from the normal to the bc plane and 2.29 at 2° from c, with a root mean square of 3.64. On their own k-mesh, these sums have 0.39 states per eV and atom at the Fermi level.", "The resistivity times λ is 12.7 × 10⁻¹⁶ Ω m² along b, 25.3 normal to the bc plane and 48.4 along c, with a harmonic mean of 21.6."]}, "run_times": {"this_property": ["r²SCAN single point with band energies, 8 runs (14 atoms, 160 k-points): from 14 s (bands at 85 k-points) to 32 s (bands at 706 k-points) on 16 vCPUs (AMD EPYC), summing to 2.9 min.", "BoltzTraP2, band interpolation and Boltzmann transport, 4 runs (14 atoms, 7 bands): from 3 s (85 irreducible k-points) to 9 s (1,412 irreducible k-points) on 4 vCPUs (Intel Xeon), summing to 20 s.", "Together these used 47 vCPU-minutes."]}}